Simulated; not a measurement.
{"formula": "Lu2Sn2O7", "space_group": "Fd-3m", "property": "large polarons", "method": {"name": "r²SCAN, by Fröhlich's model and Feynman's solution of it, from the band masses, the Born charges and the vibrations at Γ", "program": "dft", "known_error": "In our tests on six simple semiconductors and halides, the electrons' coupling lay within 20% of the value that follows from measurements in five (listed by Devreese, arXiv:cond-mat/0004497) and was half of it in CuCl (whose measured phonon we took from memory), and holes, edges of d or f bands and compounds of Pb, Bi or Po weren't tested."}, "notes": ["Spin–orbit coupling is left out. Where the edge is made of the p, d or f levels of Sn, it can change a mass severalfold, and the other values change with the mass.", "r²SCAN puts lutetium's filled 4f level too high, which may make the holes too heavy. In our tests on 66 wide-gap oxides of Lu, their conductivity mass in r²SCAN was typically 1.5 times that on HSE06's bands, and in 20 it was over twice that.", "Masses are in electron masses, at the polar phonons' energy from each band edge, and α is the Fröhlich coupling. The model leaves out short-range forces, which can trap a carrier whatever its α.", "The remaining notes are on the crystal's structure and ground state.", "The gap in r²SCAN is typically 20 to 30% too narrow, by our tests."], "values": {"electron_frohlich_coupling": 1.85, "electron_polaron_binding_meV": 107, "electron_polaron_mass_m_e": 0.47, "hole_frohlich_coupling": 4.14, "hole_polaron_binding_meV": 247, "hole_polaron_mass_m_e": 5.6, "mean_longitudinal_polar_phonon_meV": 56}, "structure": {"origin_choice": 2, "cell": {"a": 10.3}, "sites": [["Lu", "16c", 0, 0, 0], ["Sn", "16d", 0.5, 0.5, 0.5], ["O", "8a", 0.125, 0.125, 0.125], ["O", "48f", 0.4098, 0.125, 0.125]], "relaxed_in": "r²SCAN", "starting_structure": "a calculated one from the Materials Project"}, "ground_state": {"method": "r²SCAN", "program": "dft", "energy_above_hull_meV_per_atom": 0, "magnetic_order": "none"}, "notes_on_the_results": {"notes": ["ε∞ is 4.07 and ε₀ is 20.8, and 1/ε∞ − 1/ε₀, as a mean over directions, is 0.198. The longitudinal polar modes that screen most lie between 30 and 88 meV.", "Electrons, at Γ: the conductivity mass is 0.33, and α uses ⟨√m⟩² = 0.33. Summed over the polar modes, α is 1.85, and with a mean phonon of 56 meV the length √(ħ/2mω) is 14.2 Å. The polaron is bound by 107 meV, and its mass is 0.47.", "Holes, at Γ: the conductivity mass is 1.9, and α uses ⟨√m⟩² = 1.7, over 3 bands. Summed over the polar modes, α is 4.14, and with a mean phonon of 56 meV the length √(ħ/2mω) is 6.4 Å. The polaron is bound by 247 meV, and its mass is 5.6. The bands' mixing, which is left out, would make the polaron heavier. By direction and band, the masses run from about 0.40 to 4.3 or more, so one mass stands for them only roughly. Another valley, 0.12 eV further from the gap, is left out."]}, "run_times": {"this_property": ["r²SCAN DFPT Γ-point phonons, permittivity and Born charges with their ground state (22 atoms, 4×4×4 k-mesh, 4×4×4 k-mesh for the field's response in a reduced basis): 8.3 min on 16 vCPUs (AMD EPYC).", "r²SCAN single point with band energies (22 atoms, 4×4×4 k-mesh, bands at 49 k-points): 13 s on 16 vCPUs (AMD EPYC).", "r²SCAN single point with band energies, 3 runs (22 atoms, 4×4×4 k-mesh): from 15 s to 26 s (both of those: bands at 7 k-points) on 4 vCPUs (AMD EPYC), summing to 62 s.", "Together these used 2.3 vCPU-hours."]}}